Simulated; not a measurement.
{"property": "XPS core-level shifts at a defect", "host": "bulk 2H-WSe₂", "formula": "WSe2", "space_group": "P6_3/mmc", "defect": "P on a site of Se next to Re on a site of W", "symbol": "P_Se–Re_W(0)", "charge": 0, "series": ["Core-level shifts of P in bulk 2H-WSe₂", "Core-level shifts of Re in bulk 2H-WSe₂", "Core-level shifts of the host's atoms around a guest on a site of Se next to Re on a site of W in bulk 2H-WSe₂"], "method": "Every value is calculated by DFT, and not measured, in the plane-wave PAW program VASP 6.6.1. The cell has 120 sites, on the measured lattice (Schutte et al., Journal of Solid State Chemistry, 1987, doi:10.1016/0022-4596(87)90057-0), with one mean-value k-point, a cutoff of 320 eV and the PAW files P_GW, Re_pv, Se_GW and W_sv. The start is the lowest state of this charge in an earlier search of many sites, shapes and spins, in r²SCAN and HSE06. Its relaxation is in the meta-GGA r²SCAN, as a closed shell. That state's bonds, charges and core levels are used to choose at most three atoms, within 5.5 Å of the defect. On that structure, r²SCAN, the screened hybrid HSE06 and the GGA PBEsol give each one's binding energy as the difference of two total energies (ΔSCF), without and with a whole core hole. Its electron leaves the cell, the valence electrons relax, and the atoms and the other core electrons are held. The hole has no spin, and there is no spin–orbit coupling. Such an energy holds a constant of the PAW file, so only its shift is given, from a reference in the same supercell. Our own code aligns each cell with the perfect one by its far atoms' core levels, and takes out the potential of a charged defect's images, as Kumagai and Oba's point charges (Phys. Rev. B 89, 195205) in the crystal's calculated static permittivity. Bader charges are from critic2, with the smooth valence density summed in the whole density's basins, so they can differ from all-electron ones. The warm-ups start from neutral atoms' density, which in a charged cell draws a harmless warning from VASP's mixer (BRMIX).", "definitions": "A positive shift is to a higher binding energy. It's that between two peaks of one sample, with one Fermi level, in the limit of few defects. A defect that moves the Fermi level also moves all the peaks together, which isn't counted. A charged defect's own potential is counted, with no screening by free carriers or by a nearby defect of the other sign. The initial-state part is from the Kohn–Sham core level in the ground state, and the screening part is the rest, which is negative where the electrons screen the hole better than at the reference. The final state is the one that an SCF with a closed shell reached, and there are no satellites, widths or intensities. Few atoms lie beside a dilute defect, so a shift doesn't show that its peak could be seen. A small v is a vacancy.", "lab_check": "This method missed its lab check, whose mark was a mean miss of 25%. On 36 shifts of a host's atom with one or two known bonds changed, r²SCAN's mean miss was 0.63 eV, or 56% of the measured shifts' mean size (59% in HSE06 and 52% in PBEsol). Of the 34 that were measured at 0.3 eV or more, it gave 33 the right sign and 1 almost no shift, but it gave the smaller shift of Si–H in silicon the wrong sign. All are lines of O, C, Si, Ge or As, so no metal's line was checked, and none was measured at a lone defect in a bulk crystal. They are of the same bond at a surface, at an interface or in a film, where its strain, screening and charge differ. Our shift was too large in 13 of the 14 where our defect was charged (mostly O–H), and too small in 15 of the 22 where it was neutral. On 6 shifts between two forms of a guest, mostly in heavily doped or implanted samples, r²SCAN's mean miss was 2.55 eV (89%), with every sign right. Most of that miss is from two shifts in SiO₂ between forms of opposite charge, which it made about 2.5 times too large.", "known_error": "In our tests in r²SCAN, a cell about twice as large moved 35 shifts at 16 charged defects by a mean 0.02 eV (1.5% of their mean size) and at most 0.08, and 12 shifts at 6 neutral ones by a mean 0.04 eV (6%) and at most 0.15, at a deep defect in silicon. A cutoff of 600 eV with harder PAW files for the light elements moved 20 shifts by a mean 0.01 eV (0.7%). Like atoms' core levels in the perfect cells differ by up to 0.04 eV, and mostly by under 0.01, so a shift of under 0.1 eV means little. Searching 61 defects again, with three times the random moves, found a lower state at 7 of their 183 stable charges (4%).", "notes": ["In our tests on a few gas molecules, the frozen core of this PAW file for P made P 2p shifts about 8% larger than all-electron ΔSCF's in PySCF.", "Re's PAW file holds its 5s shell frozen. It wasn't tested, but in our tests on gas molecules such files made Hf's, Ta's and Pt's 4f shifts 20, 16 and 3% larger than all-electron ΔSCF's in PySCF."], "lines": [{"line": "P 2p", "atom": "P1", "which": "the defect's own P", "neighbours_in_r²SCAN": "1 Re at 2.42 Å and 2 W at 2.43 Å", "Bader_charge_in_r²SCAN_e": -0.45, "against": "the line of P_Se(-1) in the same crystal", "shift_eV": {"r²SCAN": 0.65, "HSE06": 0.67, "PBEsol": 0.62}, "agreement_between_methods": "The three methods agree on the sign. They span 0.05 eV, or 8% of their mean size.", "parts_in_r²SCAN_eV": {"initial_state": 0.65, "screening": 0.0}, "alignment_and_images_included_in_r²SCAN_eV": 0.22, "reference_sites_in_r²SCAN": [{"neighbours": "3 W at 2.44 Å", "Bader_charge_e": -0.58}]}, {"line": "Re 4f", "atom": "Re2", "which": "the defect's own Re", "neighbours_in_r²SCAN": "1 P at 2.42 Å and 5 Se at 2.50 to 2.51 Å", "Bader_charge_in_r²SCAN_e": 0.54, "against": "the line of Re_W(+1) in the same crystal", "shift_eV": {"r²SCAN": -0.55, "HSE06": -0.56, "PBEsol": -0.53}, "agreement_between_methods": "The three methods agree on the sign. They span 0.03 eV, or 5% of their mean size.", "parts_in_r²SCAN_eV": {"initial_state": -0.58, "screening": 0.03}, "alignment_and_images_included_in_r²SCAN_eV": -0.26, "reference_sites_in_r²SCAN": [{"neighbours": "6 Se at 2.51 Å", "Bader_charge_e": 0.58}]}, {"line": "Se 3d", "atom": "Se6", "which": "the Se whose bonds the defect changes most, or one of several such, which is on or near a site of its own, 2.5 Å from the nearest part of the defect", "neighbours_in_r²SCAN": "1 Re at 2.51 Å, 2 W at 2.52 to 2.53 Å and 1 P at 3.22 Å", "Bader_charge_in_r²SCAN_e": -0.45, "against": "the line of Se in the perfect crystal", "shift_eV": {"r²SCAN": 0.17, "HSE06": 0.18, "PBEsol": 0.16}, "agreement_between_methods": "The three methods agree on the sign. They span 0.02 eV, or 12% of their mean size.", "parts_in_r²SCAN_eV": {"initial_state": 0.21, "screening": -0.04}, "alignment_and_images_included_in_r²SCAN_eV": -0.03, "reference_sites_in_r²SCAN": [{"neighbours": "3 W at 2.52 Å", "Bader_charge_e": -0.54}]}], "structure_in_r²SCAN": {"shape": "One P lies on a 3-fold site of Se, with 1 Re at 2.42 Å and 2 W at 2.43 Å. One Re lies on a 6-fold site of W, with 1 P at 2.42 Å, 5 Se at 2.50 to 2.51 Å and 2 W at 3.20 Å. Those two atoms are 2.42 Å apart.", "largest_force_eV_per_Å": 0.03, "triplet_above_the_closed_shell_at_this_structure_and_k_point_eV": 1.3, "nearest_and_most_shifted_atoms": {"columns": "atom, x, y and z (Å from the defect's middle), Bader charge (e), and initial-state shift (eV; P 2p, Re 4f, Se 3d and W 4f) from its own site in the perfect crystal, or for one of the defect's own atoms from its reference", "rows": ["P1 0.795 0.460 -0.790 -0.45 +0.65", "Re2 -0.795 -0.460 0.790 +0.54 -0.58", "W3 2.407 -0.461 0.785 +1.07 -0.17", "W4 0.804 2.315 0.786 +1.07 -0.17", "Se5 0.797 0.460 2.483 -0.45 +0.19", "Se6 -0.810 -2.330 -0.876 -0.45 +0.21", "Se7 -2.423 0.464 -0.876 -0.45 +0.21", "Se8 -0.819 -2.363 2.432 -0.47 +0.20", "Se9 -2.457 0.472 2.432 -0.47 +0.20", "Se10 -0.816 3.289 -0.894 -0.54 -0.03", "Se11 2.440 -2.351 -0.894 -0.54 -0.03", "Se12 4.058 0.466 -0.891 -0.54 -0.06", "Se13 2.432 3.283 -0.891 -0.54 -0.05", "W14 0.816 -3.326 0.773 +1.11 +0.10", "W15 -2.473 2.369 0.773 +1.11 +0.10", "W16 -2.459 -3.313 0.772 +1.10 +0.11", "W17 -4.099 -0.474 0.772 +1.10 +0.12"]}, "references": {"P_Se(-1)": "One P lies on a 3-fold site of Se, with 3 W at 2.44 Å.", "Re_W(+1)": "One Re lies on a 6-fold site of W, with 6 Se at 2.51 Å."}, "primitive_cell_Å": ["3.2820 0.0000 0.0000", "-1.6410 2.8423 0.0000", "0.0000 0.0000 12.9600"], "supercell_matrix": [[0, -4, 0], [1, 0, 1], [-5, -3, 0]], "nearest_image_Å": 13.1}, "run_times": ["r²SCAN relaxation in VASP, with core levels and a triplet's single point, 3 runs (120 atoms): 562 to 762 s each on 16 vCPUs (AMD EPYC).", "r²SCAN relaxation of the perfect cell in VASP, with core levels (120 atoms): 341 s on 16 vCPUs (AMD EPYC).", "r²SCAN single point in VASP, and its Bader charges in critic2, 4 runs (120 atoms): 173 to 236 s each on 16 vCPUs (AMD EPYC, Intel Xeon).", "r²SCAN single points without a core hole and with each, in VASP, from a semilocal warm-up, 4 runs (120 atoms): 286 to 747 s each on 16 vCPUs (AMD EPYC, Intel Xeon).", "HSE06 single point without a core hole, in VASP, from a semilocal warm-up, 4 runs (120 atoms): 956 to 16,055 s each on 16 vCPUs (AMD EPYC, Intel Xeon).", "HSE06 single point with a core hole, in VASP, from a semilocal warm-up, 6 runs (120 atoms): 812 to 16,053 s each on 16 vCPUs (AMD EPYC, Intel Xeon).", "PBEsol single points without a core hole and with each, in VASP, from a semilocal warm-up, 4 runs (120 atoms): 114 to 444 s each on 16 vCPUs (AMD EPYC).", "PBEsol single point without a core hole, in VASP, from a semilocal warm-up (120 atoms): 109 s on 16 vCPUs (AMD EPYC)."]}